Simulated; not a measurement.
{"title": "Zr dissolved in hexagonal VN", "series": ["Guests in hexagonal VN, on the V site", "Zr in conducting nitrides, on a metal's site"], "method": "Plane-wave PAW DFT in our DFT code, in a neutral periodic cell of the ideal crystal, of fixed size, at 0 K, with no zero-point energy or spin–orbit coupling. The learned potential PET-OMat-S 1.0 proposed starting structures, and gives none of the values. r²SCAN relaxed them with quicker settings: a 2×2×2 k-mesh, a smearing of 0.2 eV, coarser grids, larger cores for a host's late metals, and plane waves that fade out around 390 eV. r²SCAN's energies are single points at those structures, on a 6×6×6 mesh (interpolated from a coarser one) with that cutoff at 510 eV and a search for lower electronic and magnetic states, and are extrapolated from a smearing of 0.1 eV to none. PBEsol, RPBE and optB86b-vdW gave single points on the coarse mesh, with spin only where r²SCAN has moments and with those structures stretched to each one's own lattice, and take r²SCAN's correction for the mesh.", "definitions": "A solution energy is that of putting one guest atom in the crystal, and is positive where that costs energy. The guest comes from hexagonal close-packed Zr. A removed host atom goes to a reservoir at either of two limits. Each is where the host meets that pure element (body-centred cubic V; N₂ gas) or, if that comes first, where the other element's vacancies cost nothing. Each method has its own limits, which are named as in r²SCAN. These are outer bounds, which ignore antisites, the host's other compounds and any that the guest would form. A relaxation volume is by how much the defect would swell the crystal at a fixed shape (which the bulk modulus also assumes), from the cell's pressure. The strain energy is roughly what that swelling would take off the solution energy, and hasn't been taken off. A route's highest saddle includes the making of any vacancy, and so is its activation energy in equilibrium, along its easiest direction. Routes and sites that aren't listed aren't compared, and may be lower.", "known_errors": "These solution energies haven't been checked against measurements. In compounds, activation energies were on average 51% off the measured ones, and 9 of 10 were too high. That misses our mark for the values. In tests, a final mesh 1.6 times as dense moved 9 solution energies by 0.03 eV on average (0.9% of their size, and 0.06 eV at most). Cells of twice the size moved 15 solution energies by 0.05 eV on average (1.4% of their size, and 0.19 eV at most). VASP in our DFT code's place moved 9 solution energies by 0.01 eV on average (0.3% of their size, and 0.03 eV at most).", "doubts": ["Some of these results are doubtful; see the notes after them."], "host": {"name": "hexagonal VN", "structure": "WC type", "space_group": "P-6m2 (187)", "r²SCAN lattice constants, Å": [2.728, 2.728, 2.633], "r²SCAN bulk modulus, GPa": 359, "supercell": "128 sites, at least 10.53 Å from their images", "formation energy, eV per atom": {"r²SCAN": -1.35, "PBEsol": -1.38, "RPBE": -0.97, "optB86b-vdW": -1.37}, "r²SCAN mean Bader charges, e": {"V": 1.49, "N": -1.49}, "r²SCAN chemical potentials, in eV from the pure elements'": {"V-rich": {"V": 0.0, "N": -2.71}, "N-rich": {"V": -2.71, "N": 0.0}}}, "sites": {"on the V site": {"solution energy, eV": {"against pure V": {"r²SCAN": 1.33, "PBEsol": 1.38, "RPBE": 1.12, "optB86b-vdW": 1.21}, "V-rich": {"r²SCAN": 1.33, "PBEsol": 1.38, "RPBE": 1.12, "optB86b-vdW": 1.21}, "N-rich": {"r²SCAN": -1.38, "PBEsol": -1.38, "RPBE": -0.83, "optB86b-vdW": -1.52}}, "agreement": "r²SCAN, PBEsol, RPBE and optB86b-vdW put its value against pure V from 1.12 to 1.38 eV, a spread of 20% of r²SCAN's value.", "in r²SCAN": {"guest's nearest atoms' distances, Å": {"N": [2.15, 2.15, 2.15, 2.15, 2.15, 2.15], "V": [2.68, 2.68, 2.78, 2.78, 2.78, 2.78, 2.78, 2.78]}, "guest's Bader charge, e": 1.91, "guest's Bader volume, Å³": 9.8, "guest's moment, μB": 0.0, "relaxation volume, Å³": 8.3, "those distances in the perfect crystal, Å": {"N": [2.05, 2.05, 2.05, 2.05, 2.05, 2.05], "V": [2.63, 2.63]}, "guest's distance from the site, Å": 0.0, "largest move of a host atom, Å": 0.1, "strain energy of the fixed cell, eV": 0.07, "atoms around the guest (x y z from it, Å)": "N -1.42 -0.82 1.38; N 1.42 -0.82 -1.38; N 0.00 1.64 1.38; N -1.42 -0.82 -1.38; N 1.42 -0.82 1.38; N 0.00 1.64 -1.38; V 0.00 0.00 -2.68; V 0.00 0.00 2.68; V -1.39 -2.41 0.00; V 1.39 -2.41 0.00; V -2.78 0.00 0.00; V 1.39 2.40 0.00; V -1.39 2.40 0.00; V 2.78 0.00 0.00; N -2.73 1.58 -1.32; N -2.73 1.58 1.32; N 0.00 -3.16 -1.32; N 0.00 -3.16 1.32; N 2.73 1.58 -1.32; N 2.73 1.58 1.32"}}}, "compared": {"V-rich": {"each route's highest saddle over the guest on its lowest site, eV": {"by V vacancies": {"r²SCAN": 6.36, "PBEsol": 6.8, "RPBE": 5.81, "optB86b-vdW": 6.61}}}, "N-rich": {"each route's highest saddle over the guest on its lowest site, eV": {"by V vacancies": {"r²SCAN": 3.65, "PBEsol": 4.04, "RPBE": 3.87, "optB86b-vdW": 3.87}}}}, "notes_on_the_results": {"doubts": ["The route by V vacancies has doubts, which its own record lists."]}, "run_times": ["r²SCAN relaxation of the perfect supercell, in our DFT code (128 atoms): 50 s on 16 vCPUs (AMD EPYC).", "r²SCAN single points at the full cutoff, on the fine mesh with a search for lower electronic states, and on the coarse mesh, in our DFT code (128 atoms): 379 s on 32 vCPUs (AMD EPYC).", "single points in PBEsol, RPBE, optB86b-vdW, in our DFT code (128 atoms): 97 s on 8 vCPUs (AMD EPYC).", "relaxations of a reference crystal or molecule in each functional, in our DFT code, 8 runs (1 to 2 atoms): 7 to 26 s each on 8 vCPUs (AMD EPYC).", "a search for single sites' forms with the learned potential PET-OMat-S 1.0, which only proposes structures (128 atoms): 60 s on 4 vCPUs (AMD EPYC).", "r²SCAN relaxations of one site, in our DFT code (128 atoms): 104 s on 8 vCPUs (AMD EPYC 9755).", "r²SCAN single points at the full cutoff, on the fine mesh with a search for lower electronic states, and on the coarse mesh, in our DFT code (128 atoms): 39 s on one H100.", "single points in PBEsol, RPBE, optB86b-vdW, in our DFT code (128 atoms): 14 s on one H100."]}